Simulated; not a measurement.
{"formula": "NaAsF6", "space_group": "R-3", "property": "electric field gradients and quadrupole couplings", "method": {"name": "r²SCAN", "program": "dft", "known_error": "In our tests on 74 crystals, 83 quadrupole couplings of various elements lay typically 10% from the measured ones, and within 25% four times in five, though small ones can be far off."}, "notes": ["The gradients are for atoms at rest. Vzz is the tensor's principal value of largest size. A coupling is the size of eQVzz/h, for the isotope's tabulated quadrupole moment Q (Stone, IAEA, INDC(NDS)-0833, 2021).", "The remaining notes are on the crystal's structure and ground state.", "The gap of a halide in r²SCAN is typically 25 to 35% too narrow, by our tests."], "structure": {"cell": {"a": 5.154, "c": 14.157}, "sites": [["Na", "3a", 0, 0, 0], ["As", "3b", 0, 0, 0.5], ["F", "18f", 0.0112, 0.2806, 0.571]], "relaxed_in": "r²SCAN", "starting_structure": "a calculated one from the Materials Project"}, "values": {"sites": {"Na": {"Vzz_1e21_V_per_m2": -0.188, "asymmetry": 0.0, "isotope": "23Na", "quadrupole_coupling_size_MHz": 0.472, "highest_NQR_line_MHz": 0.236}, "As": {"Vzz_1e21_V_per_m2": -0.27, "asymmetry": 0.0, "Vzz_axis": "along c", "isotope": "75As", "quadrupole_coupling_size_MHz": 2.03, "highest_NQR_line_MHz": 1.01}, "F": {"Vzz_1e21_V_per_m2": 19.9, "asymmetry": 0.04}}}, "ground_state": {"method": "r²SCAN", "program": "dft", "energy_above_hull_meV_per_atom": 0, "magnetic_order": "none"}, "notes_on_the_results": {"notes": ["By Löwdin's projections, As's p orbital along the axis of Vzz holds 0.56 electrons, and the two across it 0.56 each on average. These counts move charge from anions to cations, so they compare only between sites with like neighbours, and to about 0.03 electron. In our tests an imbalance of under 0.2 electron followed the gradient poorly."]}, "run_times": {"this_property": ["r²SCAN single point with electric field gradients (8 atoms, 7×7×7 k-mesh): 6 s on 4 vCPUs (AMD EPYC).", "r²SCAN single point (8 atoms, 7×7×7 k-mesh): 9 s on 4 vCPUs (AMD EPYC).", "Together these used 60 vCPU-seconds."]}}